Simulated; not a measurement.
{"formula": "CaHfSiO5", "space_group": "C2/c", "property": "Seebeck coefficient against doping and temperature", "of": {"carriers": "electrons"}, "method": {"name": "Boltzmann equation at a constant relaxation time, on HSE06's bands with spin–orbit coupling, as our own script fitted them to its levels and r²SCAN's", "program": "The DFT code and BoltzTraP2 26.3.1", "known_error": "In our only tests with gaps over 1 eV in r²SCAN, on three oxides and TiCoSb, whose gaps reach 2.2 eV, it fell short of all 14 measured coefficients, typically by a third."}, "notes": ["BoltzTraP2 interpolated the bands from 512 k-points that symmetry leaves distinct, and misses further points near the edges by about 1 meV.", "Each mass is that of one parabolic band with as many electrons and the same conductivity or Seebeck coefficient.", "The values without an axis are for grains of all orientations side by side. In so low a symmetry the axes are the conductivity's principal ones, which are found anew at each doping and temperature.", "While one sign of carrier conducts, the coefficient depends on how the relaxation time changes with energy, and not on its length. The second set of values has scattering in proportion to the density of states, which in doped crystals missed measurements by more, nearly always falling short, and sometimes had the wrong sign.", "Doping only moves the Fermi level in the static crystal's bands, which is crude at 10²¹ per cm³. Phonon drag and polarons are left out, and whether the crystal can be so doped or so heated isn't calculated.", "The remaining notes are on the crystal's structure and ground state.", "The gap in r²SCAN is typically 20 to 30% too narrow, by our tests."], "structure": {"cell": {"a": 6.738, "b": 8.904, "c": 7.367, "beta": 113.47}, "sites": [["Ca", "4e", 0, 0.3342, 0.25], ["Hf", "4a", 0, 0, 0], ["Si", "4e", 0, 0.6795, 0.25], ["O", "4e", 0, 0.0867, 0.25], ["O", "8f", 0.1064, 0.2141, 0.6302], ["O", "8f", 0.1753, 0.4345, 0.907]], "relaxed_in": "r²SCAN", "starting_structure": "a calculated one from the Alexandria database"}, "values": {"net_doping_per_cm3": [1e+18, 1e+19, 1e+20, 1e+21], "seebeck_coefficient_microvolt_per_K": {"300 K": [-425, -234, -100, -42], "600 K": [-551, -357, -189, -79], "900 K": [-635, -438, -254, -111]}, "seebeck_coefficient_with_scattering_by_density_of_states_microvolt_per_K": {"300 K": [-360, -171, -28, -13], "600 K": [-457, -262, -92, -19], "900 K": [-527, -330, -148, -30]}, "seebeck_coefficient_by_axis_microvolt_per_K": {"best conducting": {"300 K": [-426, -235, -97, -43], "600 K": [-549, -354, -186, -85], "900 K": [-635, -439, -256, -120]}, "second": {"300 K": [-425, -235, -101, -38], "600 K": [-552, -358, -189, -70], "900 K": [-630, -434, -248, -97]}, "third": {"300 K": [-423, -233, -104, -42], "600 K": [-556, -361, -195, -77], "900 K": [-639, -442, -257, -106]}}, "conductivity_over_relaxation_time_1e18_per_ohm_m_s": {"300 K": [0.047, 0.46, 3.8, 29], "600 K": [0.039, 0.39, 3.5, 27], "900 K": [0.033, 0.33, 3.1, 24]}, "conductivity_over_relaxation_time_by_axis_1e18_per_ohm_m_s": {"best conducting": {"300 K": [0.071, 0.69, 5.8, 41], "600 K": [0.058, 0.57, 5.2, 39], "900 K": [0.049, 0.48, 4.6, 36]}, "second": {"300 K": [0.038, 0.37, 3.1, 23], "600 K": [0.032, 0.31, 2.9, 21], "900 K": [0.027, 0.26, 2.5, 18]}, "third": {"300 K": [0.033, 0.32, 2.6, 22], "600 K": [0.027, 0.27, 2.5, 20], "900 K": [0.023, 0.23, 2.2, 18]}}, "fermi_level_above_the_conduction_band_bottom_eV": {"300 K": [-0.06, 0.0, 0.11, 0.33], "600 K": [-0.19, -0.07, 0.08, 0.32], "900 K": [-0.35, -0.17, 0.02, 0.28]}, "conductivity_mass_in_electron_masses": {"300 K": [0.6, 0.61, 0.73, 0.98], "600 K": [0.72, 0.73, 0.8, 1.0], "900 K": [0.86, 0.86, 0.91, 1.2]}, "seebeck_mass_in_electron_masses": {"300 K": [0.59, 0.6, 0.77, 1.4], "600 K": [0.78, 0.8, 0.94, 1.4], "900 K": [1.0, 1.0, 1.1, 1.4]}, "highest_power_factor_over_relaxation_time_1e10_W_per_m_K2_s": {"300 K": 5.5, "600 K": 18, "900 K": 30}, "doping_at_that_power_factor_per_cm3": {"300 K": 6e+20, "600 K": 6e+20, "900 K": 7e+20}, "seebeck_coefficient_at_that_power_factor_microvolt_per_K": {"300 K": -57, "600 K": -102, "900 K": -134}, "with_a_coefficient_of_at_least_100_microvolt_per_K": {"highest_power_factor_over_relaxation_time_1e10_W_per_m_K2_s": {"300 K": 3.8}, "doping_at_that_power_factor_per_cm3": {"300 K": 1e+20}, "seebeck_coefficient_at_that_power_factor_microvolt_per_K": {"300 K": -101}}, "gap_of_these_bands_eV": 6.69}, "ground_state": {"method": "r²SCAN", "program": "dft", "energy_above_hull_meV_per_atom": 7, "magnetic_order": "none"}, "notes_on_the_results": {"notes": ["The bands are r²SCAN's, corrected by a fit to HSE06's own levels at 40 k-points. Near the edges the fit misses a point that is left out of it by about 6 meV, on average.", "The bands have a gap of 6.69 eV, against a gap of 5.56 eV in r²SCAN with spin–orbit coupling.", "Within 0.3 eV of their bottom, the conduction bands have minima at Γ (one valley) and at Γ (one valley, 0.13 eV higher).", "The highest power factor is sought among the dopings of 10¹⁷ to 10²¹ per cm³ that give the coefficient the carriers' own sign, and leave the Fermi level within 0.5 eV of the gap. At 300 K its coefficient is under 100 μV/K in size, so the carriers' own conduction of heat would leave a poor thermoelectric."]}, "run_times": {"this_property": ["r²SCAN+SOC single point with band energies, 8 runs (16 atoms, 48 k-points): from 14 s (bands at 10 k-points) to 38 s (bands at 87 k-points) on 16 vCPUs (AMD EPYC), summing to 3.9 min.", "Gaussian-process model of a hybrid's correction to the bands, 3 runs: 3 to 5 s each on 4 vCPUs (AMD EPYC), summing to 12 s.", "HSE06+SOC single point with band energies, 3 runs (16 atoms, 3×3×3 k-mesh, light settings): from 80 s (bands at 9 k-points) to 89 s (bands at 12 k-points) on 16 vCPUs (AMD EPYC), summing to 4.2 min.", "BoltzTraP2, band interpolation and Boltzmann transport (16 atoms, 15 bands, 512 irreducible k-points): 9 s on 4 vCPUs (AMD EPYC).", "BoltzTraP2, band interpolation and search for valleys (16 atoms, 15 bands, 512 irreducible k-points): 5 s on 4 vCPUs (AMD EPYC).", "Together these used 2.2 vCPU-hours."]}}